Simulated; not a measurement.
{"formula": "SrZnOS", "space_group": "Cmc2_1", "property": "relaxed structure and formation energy", "method": {"name": "r²SCAN", "program": "dft", "known_error": "On compounds other than oxides and halides in our tests, it missed measured formation enthalpies by 0.06 eV per atom and volumes by 1.6% on average. Its competing phases and elements may have used one too. Put on one zero, their energies agreed within 0.13 meV per atom in nine of ten, but about one magnetic run in fifty ended in another state."}, "notes": ["A learned potential took the relaxation's first steps, and DFT finished it. No distortion of lower symmetry was looked for, except any that an order of spins or orbitals brings, so the crystal may be unstable against one.", "The hull is built from a list of measured and predicted phases of these elements, in the same method. Most of those were relaxed by a learned potential and then loosely by DFT, which in a few left the potential's cell as it was.", "The gap in r²SCAN is typically 20 to 30% too narrow, by our tests."], "values": {"formation_energy_eV_per_atom": -2.045, "energy_above_hull_meV_per_atom": 9, "cohesive_energy_eV_per_atom": 4.31, "band_gap_eV": 3.09, "gap_is_direct": true, "least_direct_gap_eV": 3.09, "density_g_per_cm3": 4.28, "volume_Å3_per_atom": 19.49, "magnetic_order": "none", "dimensions_of_bonding": 3, "is_polar": true, "nearest_neighbours_Å": {"Zn–O": 1.92, "Sr–O": 2.41, "Zn–S": 2.41}, "neighbours": {"Sr": "2 O at 2.41 Å (109° apart) and 4 S (1 at 2.98, 1 at 3.00 and 2 at 3.12 Å) [SrO₂S₄ octahedron, angles 78 to 109°]", "Zn": "2 O at 1.92 and 1.97 Å (117° apart) and 2 S at 2.41 Å [ZnO₂S₂ tetrahedron, angles 104 to 117°]", "O": "2 Zn at 1.92 and 1.97 Å (127° apart) and 2 Sr at 2.41 Å", "S": "2 Zn at 2.41 Å (109° apart) and 4 Sr (1 at 2.98, 1 at 3.00 and 2 at 3.12 Å)"}, "shortest_distances_of_other_pairs_Å": {"Sr–Zn": 3.39, "Zn–Zn": 3.49, "Sr–Sr": 3.92}, "lowest_mixture_of_other_formulas": [{"formula": "ZnO", "space_group": "P6_3mc", "share_of_atoms": 0.5, "formation_energy_eV_per_atom": -1.636, "structure_is_from": "the Materials Project"}, {"formula": "SrS", "space_group": "Fm-3m", "share_of_atoms": 0.5, "formation_energy_eV_per_atom": -2.464, "structure_is_from": "the Materials Project"}], "energy_above_that_mixture_meV_per_atom": 5}, "structure": {"cell": {"a": 3.917, "b": 13.339, "c": 5.969}, "sites": [["Sr", "4a", 0, 0.1511, 0], ["Zn", "4a", 0, 0.4325, 0.076], ["O", "4a", 0, 0.4454, 0.4052], ["S", "4a", 0, 0.1664, 0.4978]], "relaxed_in": "r²SCAN", "before_relaxation": {"source": "a calculated one from the Open Quantum Materials Database", "space_group": "Cmc2_1", "cell": {"a": 3.913, "b": 13.482, "c": 5.986}, "sites": [["Sr", "4a", 0, 0.1524, 0], ["Zn", "4a", 0, 0.4319, 0.0752], ["O", "4a", 0, 0.4441, 0.4089], ["S", "4a", 0, 0.1676, 0.497]]}}, "notes_on_the_results": {"notes": ["Through its 2 O and 4 S, Sr shares edges with 6 Sr and 3 Zn, and corners with 2 Sr (Sr–S–Sr 172°) and 6 Zn. Through its 2 O and 2 S, Zn shares edges with 3 Sr, and corners with 6 Sr and 4 Zn (Zn–O/S–Zn 109 to 127°).", "The formation energy is relative to fcc Sr (ferromagnetic in r²SCAN, unlike the real metal; the moments lower that metal by about 8 meV per Sr atom), hcp Zn, O₂ molecules and orthorhombic S₈.", "The crystal lies 9 meV per atom above another structure of this formula, one from OQMD in space group P6_3mc. That structure has a formation energy of −2.054 eV per atom and 19.2 Å³ per atom, and is listed with 8 atoms in its primitive cell. On its own mesh of k-points, that structure's gap is 3.1 eV in r²SCAN.", "No moments survive from a start with parallel spins.", "The band gap is direct, at Γ."]}, "run_times": {"relaxation_and_ground_state": ["The learned potential PET-MAD, first guess at the structure, which DFT may not use (8 atoms): 16 s on 4 vCPUs (AMD EPYC).", "r²SCAN single point, 2 runs (8 atoms): 12 s (60 k-points, spin-polarised) and 18 s (320 k-points) on 4 vCPUs.", "r²SCAN relaxation (8 atoms, 60 k-points, 5 steps): 12 s on 4 vCPUs (AMD EPYC).", "r²SCAN single point with band energies, 2 runs (8 atoms, 60 k-points): 8 s (bands at 4 k-points) and 25 s (bands at 102 k-points) on 4 vCPUs (AMD EPYC).", "Together these used 6.1 vCPU-minutes."]}}